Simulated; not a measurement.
{"formula": "CaS", "space_group": "Fm-3m", "property": "band gap under pressure", "method": {"name": "r²SCAN, from cells of slightly less and more volume with the shape and atoms relaxed, at 0 K", "program": "dft", "known_error": "In our tests of r²SCAN on nine mostly stiff crystals without moments, the gap's dE/d ln V was on average 1.0 eV from the measured one and its dE/dP 7 meV per GPa, though a soft crystal's error per GPa can be many times that."}, "notes": ["The remaining notes are on the crystal's structure and ground state.", "The gap in r²SCAN is typically 20 to 30% too narrow, by our tests."], "structure": {"cell": {"a": 5.696}, "sites": [["Ca", "4a", 0, 0, 0], ["S", "4b", 0.5, 0.5, 0.5]], "relaxed_in": "r²SCAN", "starting_structure": "a measured one from the Crystallography Open Database"}, "values": {"gap_slope_with_pressure_meV_per_GPa": -37.1, "gap_slope_with_log_volume_eV": 2.28, "least_direct_gap_slope_with_log_volume_eV": 1.56, "hydrostatic_bulk_modulus_GPa": 61.4}, "measured": ["The measured bulk modulus is 64 GPa, from the equation of state (quoted by Okba and Mezouar, Journal of Nano- and Electronic Physics, 2022).", "Crystals usually soften as they warm, so a modulus that is measured at room temperature tends to lie below the true one at 0 K.", "Measured: bulk modulus 56.7 GPa (oldhamite, isothermal, high-pressure XRD).", "Measured: bulk modulus 64 GPa (high-pressure equation of state).", "Measured: bulk modulus 64 GPa."], "ground_state": {"method": "r²SCAN", "program": "dft", "energy_above_hull_meV_per_atom": 0, "band_gap_eV": 2.8, "magnetic_order": "none"}, "notes_on_the_results": {"notes": ["With 2% less and more volume (steps of 0.02 in ln V), and the shape and atoms relaxed, the pressure changes by +1.28 and −1.18 GPa, which is a bulk modulus of 61.4 GPa.", "The r²SCAN gap changes by −47 meV when squeezed and by +44 meV when stretched, so dE/d ln V is 2.28 eV and dE/dP is −37.1 meV per GPa.", "The least direct gap changes by −33 meV when squeezed and by +30 meV when stretched, so its dE/d ln V is 1.56 eV and its dE/dP is −25.4 meV per GPa."]}, "run_times": {"this_property": ["r²SCAN relaxation in a fixed cell, 3 runs (2 atoms, 9×9×9 k-mesh, 1 step): 1 s each on 4 vCPUs (AMD EPYC), summing to 3 s.", "r²SCAN single point with band energies, 3 runs (2 atoms, 6×6×6 k-mesh, bands at 33 k-points): 1 s each on 4 vCPUs (AMD EPYC), summing to 3 s.", "Together these used 24 vCPU-seconds."]}}